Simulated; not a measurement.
{"formula": "RuRhGaSi", "space_group": "F-43m", "property": "relaxed structure and formation energy", "method": {"name": "r²SCAN", "program": "dft", "known_error": "On alloys and other crystals with few anions or none in our tests, it missed measured formation enthalpies by 0.05 eV per atom and volumes by 1.5% on average. Its competing phases and elements may have used any of our builds. Put on one zero, their energies agreed within 0.13 meV per atom in nine of ten, but about one magnetic run in fifty ended in another state."}, "notes": ["A learned potential took the relaxation's first steps, and DFT finished it. No distortion of lower symmetry was looked for, except any that an order of spins or orbitals brings, so the crystal may be unstable against one.", "The hull is built from a list of measured and predicted phases of these elements, in the same method. Most of those were relaxed by a learned potential and then loosely by DFT, which in a few left the potential's cell as it was.", "In our tests the cohesive energies of 22 transition metals missed by 0.4 eV per atom on average, and a compound carries its elements' errors in proportion.", "The states at the Fermi level are averaged over about 0.1 eV.", "Our list of phases has no other structure of this formula, so none was compared."], "values": {"formation_energy_eV_per_atom": -0.606, "energy_above_hull_meV_per_atom": 88, "cohesive_energy_eV_per_atom": 5.42, "band_gap_eV": 0.0, "states_at_fermi_level_per_eV_per_atom": 0.28, "unenhanced_sommerfeld_coefficient_mJ_per_K2_per_mol_of_atoms": 0.67, "density_g_per_cm3": 9.66, "volume_Å3_per_atom": 12.97, "magnetic_order": "none", "dimensions_of_bonding": 3, "is_polar": false, "nearest_neighbours_Å": {"Rh–Ga": 2.56, "Ru–Ga": 2.56, "Ru–Si": 2.56}, "neighbours": {"Ru": "4 Ga at 2.56 Å, 4 Si at 2.56 Å and 6 Rh at 2.96 Å", "Rh": "4 Ga at 2.56 Å, 4 Si at 2.56 Å and 6 Ru at 2.96 Å", "Ga": "4 Rh at 2.56 Å, 4 Ru at 2.56 Å and 6 Si at 2.96 Å", "Si": "4 Ru at 2.56 Å, 4 Rh at 2.56 Å and 6 Ga at 2.96 Å"}, "lowest_mixture_of_other_formulas": [{"formula": "RhGa", "space_group": "Pm-3m", "share_of_atoms": 0.5, "formation_energy_eV_per_atom": -0.727, "structure_is_from": "the Materials Project"}, {"formula": "RuSi", "space_group": "P2_13", "share_of_atoms": 0.5, "formation_energy_eV_per_atom": -0.66, "structure_is_from": "the Materials Project"}], "energy_above_that_mixture_meV_per_atom": 88}, "structure": {"cell": {"a": 5.92}, "sites": [["Ru", "4a", 0, 0, 0], ["Rh", "4b", 0.5, 0.5, 0.5], ["Ga", "4c", 0.25, 0.25, 0.25], ["Si", "4d", 0.75, 0.75, 0.75]], "relaxed_in": "r²SCAN", "before_relaxation": {"source": "a calculated one from the Alexandria database", "space_group": "F-43m", "cell": {"a": 5.978}, "sites": [["Ru", "4a", 0, 0, 0], ["Rh", "4b", 0.5, 0.5, 0.5], ["Ga", "4c", 0.25, 0.25, 0.25], ["Si", "4d", 0.75, 0.75, 0.75]]}}, "notes_on_the_results": {"notes": ["The formation energy is relative to hcp Ru, fcc Rh, α-Ga and diamond Si.", "No lower state came from starting with parallel spins.", "It has no gap, as the valence and conduction bands overlap, by at least 0.54 eV."]}, "run_times": {"relaxation_and_ground_state": ["The learned potential PET-MAD, first guess at the structure, which DFT may not use (4 atoms): 12 s on 4 vCPUs (Intel Xeon).", "r²SCAN single point, 4 runs (4 atoms): from 5 s (6×6×6 k-mesh, spin-polarised) to 8 s (9×9×9 k-mesh, spin-polarised, light settings) on 4 vCPUs (AMD EPYC), summing to 27 s.", "r²SCAN relaxation, 2 runs (4 atoms, 4 steps): 7 s (9×9×9 k-mesh) and 21 s (16×16×16 k-mesh) on 4 vCPUs (AMD EPYC).", "r²SCAN single point with band energies, 4 runs (4 atoms, 1,024 k-points): from 8 s (bands at 20 k-points) to 20 s (bands at 413 k-points) on 4 vCPUs (AMD EPYC), summing to 47 s.", "Together these used 7.6 vCPU-minutes."]}}